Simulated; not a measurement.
{"formula": "SrAuZnSn2", "space_group": "I-4m2", "property": "electric field gradients and quadrupole couplings", "method": {"name": "r²SCAN", "program": "dft", "known_error": "These runs use's own PAW data, which differ from the ground state's."}, "notes": ["The gradients are for atoms at rest. Vzz is the tensor's principal value of largest size. A coupling is the size of eQVzz/h, for the isotope's tabulated quadrupole moment Q (Stone, IAEA, INDC(NDS)-0833, 2021).", "Spin–orbit coupling is left out, which can move the gradients at and beside Au and Sn. In our tests it moved some heavy elements' by next to nothing, and Bi's in Bi₂Se₃ by over half.", "The remaining notes are on the crystal's structure and ground state.", "r²SCAN puts grey tin, the reference for Sn, about 0.1 eV per atom too far below white tin, the metal (against the real difference in Mehl et al., arXiv:2010.07168). So a metal's formation energy can be about 0.1 eV too high for each Sn atom, as our fit to measured intermetallics also finds, with a wide scatter. That changes its energy above the hull only where elemental Sn is a competing phase."], "caution": "Some of these results are doubtful; see the notes after them.", "values": {"sites": {"Sr": {"Vzz_1e21_V_per_m2": 0.68, "asymmetry": 0.0, "isotope": "87Sr", "quadrupole_coupling_size_MHz": 5.0, "highest_NQR_line_MHz": 0.833}, "Au": {"Vzz_1e21_V_per_m2": -10.1, "asymmetry": 0.0, "Vzz_axis": "along c", "isotope": "197Au", "quadrupole_coupling_size_MHz": 134, "highest_NQR_line_MHz": 66.8}, "Zn": {"Vzz_1e21_V_per_m2": -3.26, "asymmetry": 0.0, "isotope": "67Zn", "quadrupole_coupling_size_MHz": 9.63, "highest_NQR_line_MHz": 2.89}, "Sn": {"Vzz_1e21_V_per_m2": 6.59, "asymmetry": 0.47}}}, "structure": {"cell": {"a": 4.637, "c": 11.598}, "sites": [["Sr", "2a", 0, 0, 0], ["Au", "2c", 0, 0.5, 0.25], ["Zn", "2d", 0, 0.5, 0.75], ["Sn", "4e", 0, 0, 0.3771]], "relaxed_in": "r²SCAN", "starting_structure": "a calculated one from the Alexandria database"}, "ground_state": {"method": "r²SCAN", "program": "dft", "energy_above_hull_meV_per_atom": 42, "magnetic_order": "none"}, "notes_on_the_results": {"notes": ["By Löwdin's projections in the DFT code, Au's d orbitals hold 9.68 electrons, and dxy + dx²−y² − (dxz + dyz)/2 − dz² is +0.02, with z along the axis of Vzz. These counts move charge from anions to cations, so they compare only between sites with like neighbours, and to about 0.03 electron. A positive imbalance makes Vzz more positive, but uneven p orbitals, which aren't counted, often outweigh it.", "The gradient at Au is less sure than the known error says. Those of linear gold(I) were 11 to 38% too small, and those of square-planar gold(III) up to 1.9 mm/s off, most of all where the measured one is near zero.", "At Sr, Zn and Sn, a coarser mesh of k-points may change the gradient by up to a quarter, or by 0.04 × 10²¹ V/m² where it is small."]}, "run_times": {"this_property": ["r²SCAN single point with electric field gradients (5 atoms, 3,200 k-points): 52 s on 4 vCPUs (Intel Xeon).", "r²SCAN single point with electric field gradients on a coarser k-mesh as a check (5 atoms, 1,600 k-points): 25 s on 4 vCPUs (Intel Xeon).", "r²SCAN single point (5 atoms, 864 k-points): 24 s on 4 vCPUs (AMD EPYC).", "Together these used 6.7 vCPU-minutes."]}}